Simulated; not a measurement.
{"formula": "NH4Ga(NH3)F4", "space_group": "C2/m", "property": "orbital make-up of the electronic states", "method": {"name": "r²SCAN+rVV10, with Löwdin's projections of the states", "program": "our DFT code", "known_error": "In our tests on 61 crystals, our DFT code and VASP agreed within 0.05 eV on a centre and 1 point on a share nine times in ten, but another choice of orbitals often changes a share by 10 to 60% of itself, and typically moves a centre by 0.1 eV, or by 0.3 for an early metal's d and 0.7 for a metal's p."}, "notes": ["Our DFT code projects the states on free atoms' orbitals, made orthogonal by Löwdin's method, and our own script averages over energy, so counts and shares are approximate.", "A shell's centre is the mean energy of the middle 80% of its filled states, over all its element's atoms, and its marks are the means around their 10% and 90% points. Its count includes its share of the bonds, so a formally empty shell has one too.", "What a shell has below the lowest energy that is counted, as in the 2s bands of N, O and F, is left out, so its count can be short.", "Energies are from the valence-band top, and states are counted down to −12 eV, or −17 for Ga 4s. A shell may have gaps between its marks, so its centre is a mean and needn't be a level. Weight in a distant band can pull a mark far out, and the centre too.", "The shares of the highest filled and the lowest empty state are means over any states that are degenerate with them. Those within 0.3 eV can differ, since a flatter band nearby can outweigh that state.", "The rest of the states lies in shells that aren't named, such as most elements' outer s, or in no orbital, as between the atoms.", "The remaining notes are on the crystal's structure and ground state.", "The gap in r²SCAN+rVV10 is typically 20 to 30% too narrow, by our tests."], "values": {"filled_shells": {"Ga 4s": {"electrons_per_atom": 0.5, "centre_eV": -5.19, "lower_mark_eV": -6.9, "upper_mark_eV": -3.7}, "Ga 4p": {"electrons_per_atom": 0.6, "centre_eV": -3.03, "lower_mark_eV": -4.9, "upper_mark_eV": -1.8}, "N 2p": {"electrons_per_atom": 4.3, "centre_eV": -5.11, "lower_mark_eV": -6.4, "upper_mark_eV": -1.1}, "H 1s": {"electrons_per_atom": 0.4, "centre_eV": -5.77, "lower_mark_eV": -6.4, "upper_mark_eV": -4.2}, "F 2p": {"electrons_per_atom": 5.7, "centre_eV": -1.71, "lower_mark_eV": -4.1, "upper_mark_eV": -0.7}}, "shares_within_0.3_eV_of_the_valence_band_top_percent": {"F 2p": 48, "N 2p": 44, "H 1s": 1, "the rest": 7}, "shares_within_0.3_eV_of_the_conduction_band_bottom_percent": {"H 1s": 33, "Ga 4s": 29, "F 2p": 4, "Ga 4p": 2, "N 2p": 1, "the rest": 31}, "shares_of_the_highest_filled_state_percent": {"F 2p": 49, "N 2p": 43, "H 1s": 1, "the rest": 7}, "shares_of_the_lowest_empty_state_percent": {"H 1s": 35, "Ga 4s": 29, "F 2p": 3, "the rest": 32}}, "structure": {"cell": {"a": 10.139, "b": 6.488, "c": 7.386, "beta": 115.85}, "sites": [["Ga", "2a", 0, 0, 0], ["Ga", "2c", 0, 0, 0.5], ["N", "4i", 0.2115, 0, 0.0472], ["N", "4i", 0.376, 0, 0.6507], ["H", "4i", 0.2214, 0, 0.916], ["H", "4i", 0.4045, 0, 0.5351], ["H", "4i", 0.4636, 0, 0.7898], ["H", "8j", 0.1868, 0.3731, 0.3589], ["H", "8j", 0.2353, 0.3741, 0.8701], ["F", "4g", 0, 0.2862, 0], ["F", "4i", 0.0777, 0, 0.3018], ["F", "8j", 0.1355, 0.2061, 0.6455]], "relaxed_in": "r²SCAN+rVV10", "starting_structure": "a calculated one from the Materials Project"}, "ground_state": {"method": "r²SCAN+rVV10", "program": "our DFT code", "energy_above_hull_meV_per_atom": 4, "magnetic_order": "none"}, "run_times": {"this_property": ["Our DFT code, r²SCAN+rVV10 single point with density of states (28 atoms, 100 k-points, 1,089-point k-mesh for the density of states): 39 s on 16 vCPUs (AMD EPYC)."]}}